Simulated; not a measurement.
{"formula": "Co2NiPtN", "space_group": "P4/mmm", "property": "Bader charges", "method": {"name": "r²SCAN, with Bader's analysis of the density", "program": "our DFT code", "known_error": "In our tests on over 100 crystals, our DFT code's and VASP's mean charges of an element differed by 0.01 e in the median, and by about 0.3 e at most, in perchlorates, where our DFT code's match a calculation with all the electrons."}, "notes": ["A Bader charge is not an oxidation state: in a salt it's usually smaller, and in an alloy it also counts how the atoms share the space.", "Our own script averages the atoms' charges, and gives any maximum of the density on a bond between two like atoms of a non-metal or metalloid to those atoms.", "Electrons between the atoms, as in an electride, count as an atom's unless the density has a maximum there.", "The values leave out spin–orbit coupling.", "The remaining notes are on the crystal's structure and ground state.", "r²SCAN can give a metal moments that are too large, or that the real one lacks, and can choose the wrong order."], "values": {"mean_charges_e": {"Co": 0.79, "Ni": 0.55, "Pt": -0.79, "N": -1.34}, "mean_basin_volumes_Å3": {"Co": 9.2, "Ni": 9.4, "Pt": 18.8, "N": 8.0}}, "structure": {"cell": {"a": 3.773, "c": 3.834}, "sites": [["Co", "2e", 0, 0.5, 0.5], ["Ni", "1a", 0, 0, 0], ["Pt", "1c", 0.5, 0.5, 0], ["N", "1b", 0, 0, 0.5]], "relaxed_in": "r²SCAN", "starting_structure": "a calculated one from the Alexandria database"}, "ground_state": {"method": "r²SCAN", "program": "our DFT code", "energy_above_hull_meV_per_atom": 75, "magnetic_order": "ferromagnetic"}, "run_times": {"this_property": ["Our DFT code, r²SCAN single point with Bader charges (5 atoms, 1,568 k-points, spin-polarised): 4.0 min on 4 vCPUs (AMD EPYC)."]}}